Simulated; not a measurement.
{"material": "amorphous SiO₂/largely crystalline HfO₂ with an oxide layer of 50% Po and 50% Ta", "family": "dipole layers between amorphous silica and largely crystalline hafnia", "design": {"dopant": "Po", "codopant": "Ta", "share": 50}, "added_cations_1e14_per_cm2": {"Po": 3.63, "Ta": 3.63}, "method": "Learned potentials made this structure. NEP89 quenched the two films, and PET-MAD relaxed them, and then, with every mass set to 25 u, melted the middle of the stack at 5000 K, held it at 3200 K for 4.5 ps, cooled it to 1400 K in 9 ps and then to 100 K, and relaxed it. r²SCAN at 500 eV (PAW, Γ point, dipole correction) then relaxed it for up to 12 steps, towards 0.12 eV/Å. Atoms tagged 0 stayed where the potentials put them, and those tagged 2 moved as one body. The undoped stacks' and crystalline oxides' values were calculated beforehand in the DFT code, with the same PAW files. A threshold shift is the vacuum step of a blank, which is the same stack with a layer of HfO₂, less this stack's.", "check_against_measurements": "This method missed its check: for six elements, differences between mean shifts were 0.32 V off, where 0.25 was allowed and predicting no change gives 0.44. That supports a large change's direction, and not its size. The other quantities are unchecked. No measured shift was compared for Po.", "limits": "There is no silicon channel, gate metal or fixed charge, and the layer was put at the interface by hand. The potentials have no explicit long-range electrostatics. PET-MAD's energies favour large dipoles more than r²SCAN's do, so it probably exaggerates differences between layers. The slab's free faces can set its gap. The melt's height is fixed by an assumed volume for each oxide, which the added thickness mostly repeats.", "note": "This is one small glass. Its step scatters from glass to glass by 0.6 to 1.2 V, depending on the layer, so only the mean of many is a prediction. A state's shares are as the DFT code divides it among the atoms, and another division would give other shares.", "zero_of_the_shifts": "The blank only adds HfO₂ to HfO₂, which should shift nothing, yet its vacuum step lies 0.26 ± 0.05 V from that of the stack with no layer, for an unknown cause. So the zero of these shifts is unsure by about that much, and those from the blank were mostly more negative than the measured ones.", "threshold_shift_of_all_cells_V": {"mean": -0.796, "standard_error": 0.076, "cells": 125, "mean_from_the_stack_with_no_layer": -0.512}, "r2SCAN": {"vacuum_step_hafnia_less_silica_eV": -1.01, "slab_gap_eV": 3.197, "highest_filled_state_shares": {"Si": 0.0, "O": 0.96, "Hf": 0.03, "Ta": 0.0, "Po": 0.01}, "lowest_empty_state_shares": {"Si": 0.01, "O": 0.36, "Hf": 0.03, "Ta": 0.44, "Po": 0.16}, "threshold_shift_V": -0.683, "largest_force_left_eV_per_angstrom": 0.866, "dopants": {"Po": {"effective_coordination_number": 3.6, "oxygen_bond_angstrom": 2.075, "share_of_its_oxygens_on_Si": 0.24, "share_of_its_oxygens_on_Hf": 0.65}, "Ta": {"effective_coordination_number": 4.72, "oxygen_bond_angstrom": 1.938, "share_of_its_oxygens_on_Si": 0.37, "share_of_its_oxygens_on_Hf": 0.42}}, "Si_O_Si_bridges": 43, "oxygens_on_one_Si": 11, "O_O_bonds": 0}, "structure_from_the_learned_potentials": {"cell_angstrom": [10.5, 10.5, 30.0], "elements": "Si O O O O O Si O O O O O Si Si O Si O O O Si O O O Si O Si Si Si O O Si Si O Si Si Si O O O Si Si O Si O O Si O O O O O Si O Si O O O O Si O Si O Si O O O O O O O O O O O O O O O Hf Hf O O O O O Hf Hf Hf Hf O O O O O O O Hf O Hf Hf O Hf O Hf Hf O O O O O Hf O O O O O O Hf O O O Hf O O Hf Hf O Hf O O Hf O Hf Hf O Hf O O O O O O Hf Hf Ta O O O O O O O O Po O Po O O Po Ta O Po O Ta Ta O O O O O", "tags": "11011111001111111000010010000111011000100000100000101010101000101110011111122212122121211121221121222221222111211212211212111112221221221112221111111111111111111111111111", "positions_angstrom": [[10.131, 1.671, 11.983], [0.618, 5.53, 12.542], [5.498, 1.942, 7.899], [5.244, 6.958, 11.424], [9.079, 6.91, 11.582], [3.42, 7.968, 9.949], [2.467, 6.767, 9.506], [10.143, 2.749, 13.245], [8.62, 5.064, 6.8], [3.021, 6.167, 8.106], [1.105, 0.988, 12.13], [7.256, 2.813, 13.422], [4.867, 8.29, 10.602], [7.256, 1.314, 12.768], [5.995, 3.37, 16.026], [3.992, 8.548, 14.879], [5.309, 9.17, 15.638], [2.45, 4.68, 5.896], [6.457, 4.384, 8.128], [3.416, 8.642, 6.36], [3.221, 0.674, 7.539], [8.321, 6.006, 9.24], [1.993, 8.897, 7.156], [6.089, 3.212, 7.077], [5.302, 6.037, 15.344], [8.752, 9.887, 7.422], [2.376, 6.126, 6.591], [6.188, 8.374, 7.911], [5.011, 3.895, 6.074], [3.979, 1.427, 9.989], [2.108, 5.03, 12.086], [4.642, 0.806, 11.359], [9.232, 0.253, 6.122], [7.433, 4.374, 12.995], [0.409, 2.784, 14.757], [0.744, 7.982, 7.683], [3.233, 3.182, 7.892], [9.786, 8.64, 7.594], [0.998, 7.447, 9.211], [7.53, 5.58, 7.915], [8.826, 3.444, 6.701], [0.48, 1.343, 7.739], [0.002, 1.269, 6.18], [3.533, 9.895, 5.33], [2.282, 5.558, 10.545], [3.462, 3.5, 6.293], [7.404, 2.807, 6.229], [4.726, 8.61, 7.294], [8.807, 0.345, 8.741], [3.287, 2.171, 5.386], [3.754, 5.034, 17.284], [3.953, 1.818, 8.441], [0.649, 4.277, 15.307], [2.821, 0.724, 5.933], [2.204, 3.416, 12.046], [9.991, 2.781, 5.773], [6.155, 1.332, 11.564], [9.069, 2.975, 8.243], [4.875, 6.314, 12.891], [6.768, 6.92, 7.493], [9.789, 1.638, 8.8], [0.836, 6.633, 6.753], [2.258, 1.952, 12.802], [7.237, 9.408, 7.248], [4.671, 9.692, 11.369], [10.147, 2.076, 10.348], [8.08, 4.228, 11.468], [3.229, 7.18, 5.679], [1.272, 0.677, 5.419], [6.006, 5.146, 12.984], [4.609, 7.744, 13.632], [6.038, 8.527, 9.502], [3.734, 5.414, 20.973], [0.918, 8.766, 19.998], [8.948, 3.77, 19.072], [10.111, 5.332, 24.621], [2.054, 5.338, 24.66], [7.622, 3.59, 22.852], [2.574, 1.854, 19.172], [0.906, 0.082, 24.241], [0.997, 1.621, 20.517], [10.148, 3.581, 22.663], [2.055, 8.831, 24.66], [0.206, 8.72, 16.819], [4.856, 5.344, 24.602], [10.08, 0.204, 20.499], [3.486, 8.836, 23.126], [10.338, 3.504, 20.381], [2.537, 5.214, 19.135], [3.354, 10.348, 19.271], [4.857, 1.843, 24.604], [8.72, 0.909, 12.159], [10.148, 7.084, 22.664], [4.897, 7.088, 22.643], [9.029, 1.81, 21.03], [3.723, 1.729, 21.003], [8.739, 5.339, 23.148], [8.493, 5.307, 13.826], [8.738, 1.839, 23.148], [0.906, 7.084, 24.242], [7.624, 7.091, 22.852], [6.147, 0.092, 24.235], [4.856, 8.841, 24.6], [9.351, 6.923, 16.895], [0.908, 3.583, 24.242], [2.368, 0.084, 22.842], [4.896, 3.587, 22.647], [9.162, 7.031, 18.914], [2.856, 7.74, 15.825], [6.448, 7.077, 18.978], [6.148, 3.59, 24.235], [7.913, 8.3, 16.855], [8.981, 5.462, 21.029], [7.296, 5.341, 24.665], [1.28, 3.488, 18.89], [2.37, 3.587, 22.845], [10.111, 8.84, 24.62], [7.544, 8.836, 19.148], [3.426, 7.171, 19.112], [2.058, 1.833, 24.66], [3.715, 1.32, 12.572], [6.148, 7.091, 24.232], [6.293, 5.318, 20.829], [9.06, 10.348, 18.747], [5.006, 7.135, 20.532], [7.71, 5.322, 19.331], [3.658, 3.58, 19.334], [3.487, 1.836, 23.128], [7.298, 1.843, 24.67], [7.62, 0.093, 22.854], [5.157, 3.64, 20.582], [7.296, 8.842, 24.666], [3.486, 5.338, 23.128], [4.982, 10.455, 20.515], [2.368, 7.086, 22.841], [8.738, 8.842, 23.146], [8.98, 8.837, 20.952], [6.132, 4.078, 18.645], [0.072, 6.863, 15.176], [4.895, 0.089, 22.647], [10.116, 1.833, 24.616], [10.146, 0.08, 22.661], [10.29, 7.09, 20.628], [10.018, 0.295, 16.871], [7.189, 9.396, 15.265], [10.166, 2.049, 15.976], [6.148, 10.202, 18.654], [1.897, 2.163, 14.365], [6.886, 0.105, 13.793], [0.499, 8.236, 13.18], [6.075, 1.851, 20.083], [7.784, 5.574, 17.09], [7.972, 0.257, 16.202], [6.229, 1.832, 17.92], [3.851, 8.788, 21.119], [9.6, 5.234, 10.591], [3.375, 5.607, 12.934], [6.315, 8.87, 20.762], [2.293, 5.532, 15.842], [5.826, 5.011, 16.716], [8.269, 8.129, 14.19], [2.218, 8.902, 18.409], [0.086, 10.295, 14.919], [1.09, 8.793, 14.868], [9.544, 6.913, 13.433], [1.222, 6.038, 17.514], [1.215, 0.491, 18.037], [4.283, 1.691, 17.758], [0.975, 5.512, 20.426], [2.816, 9.6, 14.41]]}, "structure_after_r2SCAN": {"cell_angstrom": [10.5, 10.5, 30.0], "elements": "Si O O O O O Si O O O O O Si Si O Si O O O Si O O O Si O Si Si Si O O Si Si O Si Si Si O O O Si Si O Si O O Si O O O O O Si O Si O O O O Si O Si O Si O O O O O O O O O O O O O O O Hf Hf O O O O O Hf Hf Hf Hf O O O O O O O Hf O Hf Hf O Hf O Hf Hf O O O O O Hf O O O O O O Hf O O O Hf O O Hf Hf O Hf O O Hf O Hf Hf O Hf O O O O O O Hf Hf Ta O O O O O O O O Po O Po O O Po Ta O Po O Ta Ta O O O O O", "tags": "11011111001111111000010010000111011000100000100000101010101000101110011111122212122121211121221121222221222111211212211212111112221221221112221111111111111111111111111111", "positions_angstrom": [[10.279, 1.663, 11.913], [0.75, 5.557, 12.581], [5.498, 1.942, 7.899], [5.392, 6.989, 11.61], [9.216, 6.864, 11.5], [3.512, 7.891, 10.033], [2.51, 6.774, 9.518], [10.266, 2.762, 13.145], [8.62, 5.064, 6.8], [3.021, 6.167, 8.106], [1.269, 1.013, 12.04], [7.417, 2.697, 13.288], [4.96, 8.234, 10.699], [7.403, 1.222, 12.595], [6.069, 3.336, 15.758], [4.019, 8.744, 14.778], [5.322, 9.375, 15.566], [2.45, 4.68, 5.896], [6.457, 4.384, 8.128], [3.416, 8.642, 6.36], [3.221, 0.674, 7.539], [8.348, 5.989, 9.229], [1.993, 8.897, 7.156], [6.089, 3.212, 7.077], [5.351, 5.88, 14.809], [8.752, 9.887, 7.422], [2.376, 6.126, 6.591], [6.188, 8.374, 7.911], [5.011, 3.895, 6.074], [4.006, 1.411, 9.982], [2.234, 5.057, 12.094], [4.743, 0.796, 11.314], [9.232, 0.253, 6.122], [7.539, 4.261, 12.833], [0.511, 2.804, 14.657], [0.744, 7.982, 7.683], [3.233, 3.182, 7.892], [9.786, 8.64, 7.594], [1.039, 7.46, 9.213], [7.53, 5.58, 7.915], [8.826, 3.444, 6.701], [0.48, 1.343, 7.739], [0.002, 1.269, 6.18], [3.533, 9.895, 5.33], [2.305, 5.552, 10.539], [3.462, 3.5, 6.293], [7.404, 2.807, 6.229], [4.726, 8.61, 7.294], [8.807, 0.345, 8.741], [3.287, 2.171, 5.386], [3.849, 5.091, 16.973], [3.953, 1.818, 8.441], [0.835, 4.285, 15.195], [2.821, 0.724, 5.933], [2.325, 3.444, 12.037], [9.991, 2.781, 5.773], [6.286, 1.286, 11.407], [9.069, 2.975, 8.243], [5.051, 6.246, 13.126], [6.768, 6.92, 7.493], [9.789, 1.638, 8.8], [0.836, 6.633, 6.753], [2.405, 1.969, 12.759], [7.237, 9.408, 7.248], [4.73, 9.691, 11.374], [10.25, 2.101, 10.298], [8.254, 4.115, 11.337], [3.229, 7.18, 5.679], [1.272, 0.677, 5.419], [6.111, 4.976, 12.724], [4.684, 7.825, 13.666], [6.06, 8.467, 9.511], [3.782, 5.42, 20.73], [0.951, 8.747, 19.788], [8.959, 3.789, 18.812], [10.162, 5.337, 24.394], [2.105, 5.343, 24.433], [7.673, 3.595, 22.625], [2.612, 1.856, 18.889], [0.957, 0.087, 24.014], [1.049, 1.614, 20.246], [10.199, 3.586, 22.436], [2.106, 8.836, 24.433], [0.155, 8.781, 16.572], [4.906, 5.349, 24.375], [10.14, 0.218, 20.304], [3.537, 8.841, 22.898], [10.345, 3.514, 20.131], [2.582, 5.214, 18.925], [3.4, 10.349, 19.027], [4.908, 1.848, 24.376], [8.894, 0.842, 12.049], [10.199, 7.089, 22.437], [4.948, 7.093, 22.416], [9.089, 1.831, 20.794], [3.777, 1.75, 20.756], [8.79, 5.344, 22.921], [8.587, 5.226, 13.667], [8.789, 1.844, 22.921], [0.957, 7.089, 24.015], [7.675, 7.096, 22.625], [6.198, 0.097, 24.008], [4.907, 8.846, 24.372], [9.258, 7.083, 16.619], [0.958, 3.588, 24.016], [2.419, 0.089, 22.615], [4.947, 3.592, 22.42], [9.207, 7.026, 18.63], [2.899, 7.93, 15.733], [6.498, 7.125, 18.814], [6.199, 3.596, 24.008], [7.831, 8.437, 16.83], [9.013, 5.468, 20.772], [7.347, 5.346, 24.438], [1.313, 3.513, 18.654], [2.421, 3.592, 22.618], [10.162, 8.845, 24.393], [7.597, 8.876, 19.001], [3.484, 7.193, 18.871], [2.109, 1.838, 24.433], [3.889, 1.384, 12.556], [6.199, 7.096, 24.005], [6.346, 5.305, 20.584], [9.108, 10.404, 18.556], [5.057, 7.159, 20.322], [7.721, 5.346, 19.065], [3.712, 3.587, 19.05], [3.538, 1.841, 22.901], [7.35, 1.848, 24.443], [7.671, 0.098, 22.626], [5.176, 3.664, 20.35], [7.347, 8.848, 24.439], [3.537, 5.344, 22.901], [4.998, 10.478, 20.305], [2.418, 7.092, 22.614], [8.789, 8.847, 22.919], [9.015, 8.828, 20.718], [6.148, 4.154, 18.308], [0.27, 6.842, 15.044], [4.946, 0.094, 22.42], [10.167, 1.838, 24.389], [10.197, 0.085, 22.434], [10.306, 7.074, 20.4], [10.065, 0.369, 16.712], [7.218, 9.412, 15.155], [10.172, 2.135, 15.847], [6.205, 10.263, 18.491], [1.993, 2.143, 14.317], [7.02, -0.044, 13.553], [0.477, 8.316, 13.041], [6.143, 1.922, 19.838], [7.712, 5.686, 16.763], [7.971, 0.328, 16.009], [6.256, 1.815, 17.727], [3.87, 8.797, 20.873], [9.661, 5.245, 10.495], [3.47, 5.634, 12.966], [6.338, 8.904, 20.586], [2.284, 5.684, 15.668], [5.828, 4.959, 16.39], [8.434, 7.956, 14.364], [2.276, 8.855, 18.227], [0.133, 10.426, 14.726], [1.118, 8.916, 14.682], [9.701, 6.799, 13.356], [1.352, 6.124, 17.371], [1.289, 0.536, 17.74], [4.326, 1.684, 17.493], [1.027, 5.527, 20.2], [2.834, 9.729, 14.204]]}, "run_times": ["melt and quench of 2 cells with the learned potential PET-MAD, 64 runs (170 atoms): 2,126 to 9,686 s each on 4 vCPUs (AMD EPYC, Intel Xeon).", "r²SCAN relaxation, 126 runs (170 atoms): 477 to 2,727 s each on 16 vCPUs (AMD EPYC, Intel Xeon).", "HSE06 single point, 4 runs (170 atoms): 732 to 1,342 s each on 16 vCPUs (AMD EPYC, Intel Xeon)."]}